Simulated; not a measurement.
{"formula": "La2AlSi2", "space_group": "P4/mbm", "property": "plasma frequency and Fermi velocity", "method": {"name": "r²SCAN", "program": "The DFT code and BoltzTraP2 26.3.1", "known_error": "In our tests on 28 metals, its plasma frequencies missed the measured ones by 13% in the median and were mostly too high, most of all in the magnets Fe and FeSn, at 1.7 and 2.6 times the measured."}, "notes": ["BoltzTraP2 interpolated the bands from 225 irreducible k-points. The sums over the Fermi surface are at 300 K, without spin–orbit coupling. The plasma frequency is Drude's, unscreened. All electrons are taken to have one mean free path λ, which isn't calculated. Correlations that make electrons heavier are left out."], "values": {"plasma_frequency_eV": 3.2, "rms_fermi_velocity_1e5_m_per_s": 4.6, "resistivity_times_mean_free_path_1e-16_ohm_m2": 23.4, "lowest_plasma_frequency_eV": 3.06, "highest_plasma_frequency_eV": 3.47, "resistivity_times_mean_free_path_along_best_axis_1e-16_ohm_m2": 19.2, "resistivity_times_mean_free_path_along_worst_axis_1e-16_ohm_m2": 26.3}, "structure": {"cell": {"a": 7.147, "c": 4.644}, "sites": [["La", "4g", 0.1797, 0.6797, 0], ["Al", "2b", 0, 0, 0.5], ["Si", "4h", 0.3814, 0.8814, 0.5]], "relaxed_in": "r²SCAN", "starting_structure": "a calculated one from the Alexandria database"}, "ground_state": {"method": "r²SCAN", "program": "dft", "energy_above_hull_meV_per_atom": 91, "magnetic_order": "none"}, "notes_on_the_results": {"notes": ["The plasma frequency is 3.06 eV in the ab plane and 3.47 along c, with a root mean square of 3.20. On their own k-mesh, these sums have 0.44 states per eV and atom at the Fermi level.", "The resistivity times λ is 26.3 × 10⁻¹⁶ Ω m² in the ab plane and 19.2 along c, with a harmonic mean of 23.4."]}, "run_times": {"this_property": ["r²SCAN single point with band energies (10 atoms, 180 k-points, bands at 42 k-points): 17 s on 4 vCPUs (AMD EPYC).", "r²SCAN single point with band energies, 4 runs (10 atoms, 180 k-points): from 7 s (bands at 100 k-points) to 15 s (bands at 320 k-points) on 16 vCPUs (AMD EPYC), summing to 43 s.", "BoltzTraP2, band interpolation and Boltzmann transport, 3 runs (10 atoms, 5 bands): from 3 s (42 irreducible k-points) to 4 s (225 irreducible k-points) on 4 vCPUs (Intel Xeon), summing to 10 s.", "Together these used 13 vCPU-minutes."]}}